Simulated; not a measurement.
{"formula": "Sr5NbN5", "space_group": "Pbcm", "property": "electronic permittivity and Born charges", "method": {"name": "HSE06 perturbation theory, with the ions held, on the structure from r²SCAN", "program": "dft", "known_error": "In our tests of HSE06 on 19 crystals without moments, the electronic permittivity was typically 2% from the measured one, and at worst 35% too low."}, "notes": ["The indices and the reflectance, at normal incidence, hold well below the gap and above the vibrations, and the polarisability is by Clausius and Mossotti's relation. A single permittivity is a mean over directions, and the single index and the reflectance follow from the mean electronic permittivity. The principal indices are listed lowest first, and the birefringence is their spread.", "Tensors have x along a and y in the plane of a and b, and a Born tensor is that of the atom at its site's listed position, with a row for each direction of the field. An element's sites are numbered in the structure's order.", "The structure's stability wasn't tested in HSE06.", "The remaining notes are on the crystal's structure and ground state.", "The gap in r²SCAN is typically 20 to 30% too narrow, by our tests."], "caution": "Some of these results are doubtful; see the notes after them.", "structure": {"cell": {"a": 6.456, "b": 17.898, "c": 7.289}, "sites": [["Sr", "4c", 0.0412, 0.25, 0], ["Sr", "4d", 0.1855, 0.0805, 0.25], ["Sr", "4d", 0.495, 0.735, 0.25], ["Sr", "8e", 0.2913, 0.5753, 0.0065], ["Nb", "4d", 0.2783, 0.4069, 0.25], ["N", "4d", -0.0034, 0.4482, 0.25], ["N", "4d", 0.1423, 0.6761, 0.25], ["N", "4d", 0.4746, 0.489, 0.25], ["N", "8e", 0.352, 0.1539, 0.5317]], "relaxed_in": "r²SCAN", "starting_structure": "a measured one from the Crystallography Open Database"}, "values": {"electronic_permittivity": 5.18, "refractive_index": 2.28, "principal_refractive_indices": [2.262, 2.27, 2.298], "birefringence": 0.036, "reflectance_below_the_gap": 0.152, "electronic_polarisability_Å3_per_formula_unit": 29.3, "electronic_permittivity_tensor": [[5.12, 0, 0], [0, 5.28, 0], [0, 0, 5.15]], "born_charges_e": [{"site": "Sr1", "mean": 2.1, "tensor": [[1.95, 0, 0], [0, 2.5, 0.01], [0, -0.17, 1.86]]}, {"site": "Sr2", "mean": 2.56, "tensor": [[2.55, -0.09, 0], [-0.4, 2.55, 0], [0, 0, 2.58]]}, {"site": "Sr3", "mean": 2.38, "tensor": [[2.16, 0.33, 0], [0.17, 2.57, 0], [0, 0, 2.42]]}, {"site": "Sr4", "mean": 2.29, "tensor": [[2.47, -0.07, -0.09], [-0.22, 2.08, -0.19], [-0.24, -0.01, 2.34]]}, {"site": "Nb", "mean": 2.77, "tensor": [[2.92, -0.35, 0], [-0.21, 2.66, 0], [0, 0, 2.72]]}, {"site": "N1", "mean": -2.85, "tensor": [[-4.27, 0.99, 0], [0.85, -2.29, 0], [0, 0, -1.99]]}, {"site": "N2", "mean": -3.09, "tensor": [[-3.05, 0.07, 0], [0.02, -3.2, 0], [0, 0, -3.04]]}, {"site": "N3", "mean": -2.82, "tensor": [[-3.07, -0.94, 0], [-1.13, -3.26, 0], [0, 0, -2.12]]}, {"site": "N4", "mean": -2.82, "tensor": [[-2.06, -0.17, 0.29], [-0.28, -2.84, 0.93], [0.57, 1.1, -3.55]]}]}, "ground_state": {"method": "r²SCAN", "program": "dft", "energy_above_hull_meV_per_atom": 0, "magnetic_order": "none"}, "notes_on_the_results": {"notes": ["Those differ slightly, which adds to the error of any difference between the runs, and can by itself fail a check.", "The field's k-mesh was a little too coarse. So HSE06's response is corrected by two thirds of the change that r²SCAN shows from that mesh to a converged one, since HSE06's electronic permittivity changed by about that share in our tests. Uncorrected, the mean electronic permittivity is 5.17."]}, "run_times": {"this_property": ["HSE06 single point (44 atoms, 9 k-points): 32 s on 16 vCPUs (Intel Xeon).", "HSE06 DFPT permittivity and Born charges with their ground state (44 atoms, 9 k-points): 32 min on 32 vCPUs (Intel Xeon).", "r²SCAN DFPT permittivity and Born charges with their ground state (44 atoms, 9 k-points): 2.1 min on 16 vCPUs (AMD EPYC).", "r²SCAN DFPT permittivity and Born charges with their ground state (44 atoms, 18 k-points, further k-points of its own for the field's response): 4.9 min on 4 vCPUs (AMD EPYC 9R45).", "Together these used 18 vCPU-hours."]}}